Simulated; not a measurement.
{"property": "binding of a point defect to a dislocation", "host": "Si", "host_structure": "diamond-cubic", "dislocation": "perfect 60° dislocation", "burgers_vector": "1/2⟨110⟩, 3.85 Å long", "line": "⟨110⟩", "glide_plane": "{111}", "form": "glide set, with a 5/7 ring and its core atoms paired along the line (rings as seen along the line)", "defect": "Pd in place of Si", "series": ["Substitutes for Si, and its vacancy, at the perfect 60° dislocation (glide set) in Si, by defect", "Pd in place of Si at the dislocations of Si, by dislocation", "Substitutional Pd at the perfect 60° dislocation (glide set) in diamond-cubic elements, by host"], "definition": "The defect's energy in the perfect crystal less that at its best place found at the core, each over the same cell without it, so that a positive value means attraction. The defect is defined by the atoms added and removed, and may take any shape. The main value has the Fermi level at the middle of each method's own gap, and on each side the charge that HSE06 makes stable there, among those found. The cores' own bands keep their filling.", "cell": "A periodic cell of 576 atoms, 15.4 Å long along the line, has two straight dislocations of opposite sign. Each lies 18 Å from the nearest other, and the cell was strained to cancel its mean stress, except along the line. They were begun undissociated, and the cell is too small for widely split partials. One dislocation takes the defect.", "method": "Plane-wave PAW DFT in our DFT code, at 0 K, with no vibrations or spin–orbit coupling. Every run has a cutoff of 330 eV (the middle of its fade, and below the program's default for many elements) and Gaussian smearing of 0.01 eV. r²SCAN relaxed the structures, at its own lattice. The values in HSE06 and a dielectric-dependent r²SCAN hybrid (8.5% exact exchange, which is 1/ε∞ in r²SCAN) are single points on those. Each supercell's energy follows our DFT code's search for lower electronic states, magnetic ones included. The reference is a perfect supercell of 576 atoms with the same length along the line. Forces are under 0.02 eV/Å, at the k-point (¼, ¼, ¼). Charged cells have Kumagai and Oba's correction, with r²SCAN's static permittivity (a mean of 11.7), and the two cells are aligned by the potential at the atoms farthest from the cores. A charge counts only where our own test finds its carriers bound to the defect, and not spread through the cell or along a core. A carrier that only a hybrid's own relaxation would trap is missed.", "search": "At the core the learned potential PET-MAD made 79 relaxations, from unlike sites and from random leaps. At each charge of the main search another learned potential relaxed 59 starts. DFT relaxed 10 structures: the lowest of those and some sites picked for their strain or bonding, and at other charges its own lowest and some with a bond opened. The perfect crystal was searched likewise, with 6 in DFT.", "known_errors": "This kind of calculation missed its small check against measurements. In Si, r²SCAN binds neutral O 44% and neutral B 90% more strongly than measured, and neutral Au 53% more weakly, though measurements average over sites. A weaker check of sites, mostly against images of nitride alloys, passed with 9 of 10: in eight cases in GaN, AlN and diamond (four from one experiment) r²SCAN puts the solute on the observed side of the core, as its size alone would, and in GaN it picks the dislocation that gathers more Al, but not the one that gathers more Mg. Binding energies in other hosts, and the charge levels, are unchecked. In 15 repeats, a cell with 1.8 times the atoms changed r²SCAN's binding by 0.025 eV (3%) on average, and by up to 0.08 eV (20%) for a charged dopant in GaAs. In 5, a longer line changed it by 0.016 eV (1%) on average. In 29 random cases, two searches from different seeds, one twice as wide and neither with exchanges of atoms, gave main values within 0.05 eV in 25. For a vacancy and an interstitial in SiC they differed by 0.6 and 0.7 eV (19 and 66%). In 6 cases the energy at some charge differed by over 0.1 eV, so the other charges and the levels are less sure. On 67 bindings in 14 semiconductors, r²SCAN in VASP differed by 0.024 eV (2%) on average, and at most by 0.18 eV (43%), for Cu in InP. That leaves out five in which VASP ended in another spin state, and those in which it gave no value. In 58 tests of r²SCAN, PBEsol and RPBE on small cells, these settings gave forces within 0.5% of those at 600 eV with the default cores.", "doubts": ["Some of these results are doubtful; see the notes after them."], "charge": {"at_the_core": 0, "in_the_perfect_crystal": 0}, "binding_energy_eV": {"r²SCAN": 1.93, "HSE06": 2.14, "dielectric-dependent r²SCAN hybrid": 2.05}, "agreement": "All find attraction. They span 0.21 eV, or 10% of their mean size.", "by_charge": {"+2": {"r²SCAN at the core": "leaves holes in a band", "r²SCAN in the perfect crystal": "4 Si at 2.38–2.39 Å, 0.0 μB"}, "+1": {"r²SCAN at the core": "not calculated", "r²SCAN in the perfect crystal": "4 Si at 2.36–2.38 Å, 1.0 μB"}, "0": {"r²SCAN at the core": "4 Si at 2.33–2.38 Å, 0.0 μB", "r²SCAN in the perfect crystal": "4 Si at 2.34–2.36 Å, 0.0 μB", "binding_eV": {"r²SCAN": 1.93, "HSE06": 2.14}}, "−1": {"r²SCAN at the core": "not calculated", "r²SCAN in the perfect crystal": "4 Si at 2.32–2.35 Å, 1.0 μB"}, "−2": {"r²SCAN at the core": "leaves electrons in a band", "r²SCAN in the perfect crystal": "4 Si at 2.32 Å, 0.0 μB, and metastable, as freeing carriers to a band gains 0.24 eV"}}, "charge_levels": {"about": "Transitions between the charges that count, in eV above the perfect crystal's valence edge, so with no shallow, hydrogen-like ones. HSE06 has only the charges that r²SCAN makes stable in or near its gap, at the core or in the crystal. The core's are given only within the window in which the clean core stays neutral, as judged by the clean array's bands and by opening a bond to trap two carriers.", "r²SCAN": {"crystal's_gap": 0.77, "in_the_perfect_crystal": {"+1/0": 0.24, "0/−1": 0.66}, "window": [0.21, 0.34], "at_the_core": "none found", "binding_eV_with_the_Fermi_level_at_the_window's_ends": [1.9, 1.93]}, "HSE06": {"crystal's_gap": 1.15, "in_the_perfect_crystal": {"+2/+1": 0.07, "+1/0": 0.36, "0/−1": 0.87}, "window": [0.23, 0.73], "at_the_core": "none found", "binding_eV_with_the_Fermi_level_at_the_window's_ends": [2.01, 2.14]}}, "by_place": {"about": "r²SCAN's binding at each unlike place that it relaxed, with the charge 0 there and in the perfect crystal.", "columns": ["x from the core's middle (Å)", "y", "the clean site's volume (% over the crystal's)", "nearest atoms", "binding (eV)"], "rows": [[-1.1, 2.3, -0.3, "4 Si at 2.33–2.38 Å", 1.93], [-0.8, 0.6, 2.6, "4 Si at 2.31–2.42 Å", 1.47], [-1.6, 3.2, -9.1, "5 Si at 2.28–2.80 Å", 1.16], [-0.5, -3.6, 15.1, "4 Si at 2.36–2.49 Å", 0.65], [-9.8, 8.6, 0.2, "4 Si at 2.34–2.36 Å", 0.15, "between the dislocations"]]}, "structures_in_r²SCAN": {"about": "Of the main states. Atoms are given in Å from the guest, with z along the line, and at the core y normal to {111}. The crystal's nearest neighbours are 2.36 Å apart. A Löwdin charge depends on its basis, and suits only a comparison of the two places.", "clean_core": {"period_ang": 7.7, "in_7.70_ang_of_line": {"rings_of_3_4_5_or_7_atoms": {"5": 5, "7": 6}, "atoms_without_their_four_usual_neighbours": {}}, "shortest_and_longest_bonds_ang": {"Si–Si": [2.28, 2.54]}, "least_and_greatest_bond_angle_deg": [91, 138]}, "at_the_core": {"ang_from_the_core's_middle": 2.6, "side": "the extra half-plane's (compressed)", "clean_site's_Voronoi_volume_percent_over_the_crystal's": -0.3, "clean_site's_neighbours": {"Si": 4}, "electron's_potential_energy_at_the_clean_site_over_the_far_atoms'_eV": 0.26, "nearest_atoms": "4 Si at 2.33–2.38 Å", "ang_off_its_site": 0.34, "host_atoms_that_moved_over_0.3_bonds": 0, "Lowdin_charge_e": 0.36, "moment_added_to_the_cell_muB": 0.0, "atoms": ["Pd 0.00 0.00 0.00", "Si -0.90 0.93 1.93", "Si 1.99 1.06 -0.62", "Si -0.68 1.17 -1.93", "Si 0.47 -1.79 1.50", "Si -2.79 0.16 -1.71", "Si -1.29 -2.98 0.55", "Si 3.07 0.30 1.30", "Si 2.73 -2.00 1.04", "Si -2.40 -2.18 -1.47", "Si -3.01 0.04 2.09", "Si -1.00 3.26 1.78", "Si 0.07 0.39 3.93", "Si 0.11 0.50 -3.97", "Si 2.20 3.35 -0.41", "Si 3.17 0.25 -2.51", "Si -0.99 3.44 -2.04", "Si -4.05 0.88 0.14", "Si 2.19 1.12 3.36", "Si -2.63 -2.30 2.36"]}, "in_the_perfect_crystal": {"nearest_atoms": "4 Si at 2.34–2.36 Å", "ang_off_its_site": 0.14, "host_atoms_that_moved_over_0.3_bonds": 0, "Lowdin_charge_e": 0.38, "moment_added_to_the_cell_muB": 0.0, "relaxation_volume_from_the_cell's_pressure_ang3": -2.1, "atoms": ["Pd 0.00 0.00 0.00", "Si -0.22 2.32 -0.19", "Si 1.21 -0.98 1.76", "Si -2.25 -0.68 -0.17", "Si 1.09 -0.87 -1.91", "Si -0.01 -0.08 3.63", "Si 2.09 3.01 -0.13", "Si -1.19 3.12 1.79", "Si -2.20 -3.08 -0.13", "Si -3.38 -0.02 1.79", "Si 3.36 -0.09 1.83", "Si -0.03 -0.05 -3.87", "Si 3.31 -0.07 -2.01", "Si 1.13 -3.29 1.84", "Si 1.10 -3.21 -2.02", "Si -1.22 3.17 -2.11", "Si -3.41 -0.01 -2.08"]}}, "notes_on_the_results": {"doubts": ["In r²SCAN the clean cell would itself take up charge at that Fermi level, so the neutral line isn't the true reference there."]}, "run_times": ["r²SCAN relaxation of the host alone in the dipole's cell, with a search for lower electronic states, in our DFT code (576 atoms): 521 s on 32 vCPUs (Intel Xeon).", "a search of a defect's sites and shapes, with the learned potential PET-MAD, 2 runs (576 atoms): 329 to 440 s each on 16 vCPUs (AMD EPYC, Intel Xeon).", "r²SCAN relaxation of the defect in the dipole's cell, with a search for lower electronic states, in our DFT code, 9 runs (576 atoms): 38 to 58 s each on one H100.", "relaxations with a learned potential, and not DFT, 8 runs (576 atoms): 3 to 13 s each on one shared H100.", "r²SCAN relaxation of the defect in the dipole's cell, with a search for lower electronic states, in our DFT code (576 atoms): 1,525 s on 32 vCPUs (AMD EPYC 9755).", "HSE06 single point of the defect in the dipole's cell, with a search for lower electronic states, in our DFT code (576 atoms): 55 s on one H100.", "HSE06 single point of the host alone in the dipole's cell, with a search for lower electronic states, in our DFT code (576 atoms): 46 s on one H200.", "r²SCAN relaxation of carriers that the clean core traps, in the dipole's cell, with a search for lower electronic states, in our DFT code, 2 runs (576 atoms): 480 to 506 s each on 32 vCPUs (AMD EPYC).", "dielectric-dependent r²SCAN hybrid single point of the defect in the dipole's cell, with a search for lower electronic states, in our DFT code (576 atoms): 69 s on one H100.", "dielectric-dependent r²SCAN hybrid single point of the host alone in the dipole's cell, with a search for lower electronic states, in our DFT code (576 atoms): 60 s on one H200.", "r²SCAN relaxation of the host alone in the perfect supercell, with a search for lower electronic states, in our DFT code (576 atoms): 321 s on 32 vCPUs (AMD EPYC).", "r²SCAN relaxation of the defect in the perfect supercell, with a search for lower electronic states, in our DFT code, 6 runs (576 atoms): 46 to 73 s each on one H100.", "HSE06 single point of the defect in the perfect supercell, with a search for lower electronic states, in our DFT code, 5 runs (576 atoms): 55 to 68 s each on one H100.", "HSE06 single point of the host alone in the perfect supercell, with a search for lower electronic states, in our DFT code (576 atoms): 47 s on one H100.", "dielectric-dependent r²SCAN hybrid single point of the defect in the perfect supercell, with a search for lower electronic states, in our DFT code (576 atoms): 93 s on one H100.", "dielectric-dependent r²SCAN hybrid single point of the host alone in the perfect supercell, with a search for lower electronic states, in our DFT code (576 atoms): 56 s on one H200."]}